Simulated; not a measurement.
{"formula": "WSb3(PO4)6", "space_group": "R3", "property": "effective masses", "method": {"name": "r²SCAN+U without spin–orbit coupling or phonons, as the bare bands' conductivity masses, averaged over each edge's carriers at 300 K", "program": "The DFT code and BoltzTraP2 26.3.1"}, "notes": ["A carrier's mass is the harmonic mean over directions.", "The distance to the next band is the least at one k-point, among the states within 0.1 eV of the edge.", "A density-of-states mass is that of one band with both spins which would hold as many carriers.", "The moments are held in their order, which a real crystal may have lost at 300 K. Another order, even of nearly the same energy, can halve or double a heavy mass.", "These masses can depend strongly on the U, and with the same U two codes differed by a quarter in one of our tests. Real carriers in such a crystal may hop as small polarons, which are left out.", "Coordinates of k are in the reciprocal axes of the conventional cell.", "The remaining notes are on the crystal's structure and ground state.", "r²SCAN+U can choose the wrong magnetic order, or give one to a crystal that really has none."], "caution": "Some of these results are doubtful; see the notes after them.", "values": {"electron_mass_mₑ": 2.6, "electron_masses_by_direction_mₑ": {"in the ab plane": 2.7, "along c": 2.5}, "electron_density_of_states_mass_mₑ": 1.4, "effective_density_of_conduction_states_at_300_K_per_cm3": 4.2e+19, "conduction_bottom_at": "zone-boundary point k = (0, 0, 1.5)", "distance_to_the_next_conduction_band_of_its_spin_eV": 0.53, "distance_to_the_conduction_bottom_of_the_other_spin_eV": 0.53, "hole_mass_mₑ": 10, "hole_masses_by_direction_mₑ": {"in the ab plane": 9.6, "along c": 13}, "hole_density_of_states_mass_mₑ": 8.4, "effective_density_of_valence_states_at_300_K_per_cm3": 6.1e+20, "valence_top_at": "zone-boundary point k = (0.5, 0, 0.5)", "distance_to_the_next_valence_band_of_its_spin_eV": 0.7, "distance_to_the_valence_top_of_the_other_spin_eV": 0.77}, "structure": {"cell": {"a": 8.547, "c": 22.842}, "sites": [["W", "3a", 0, 0, 0.0037], ["Sb", "3a", 0, 0, 0.2113], ["Sb", "3a", 0, 0, 0.497], ["Sb", "3a", 0, 0, 0.7106], ["P", "9b", 0.013, 0.2836, 0.1068], ["P", "9b", 0.0391, 0.6699, 0.2692], ["O", "9b", 0.0506, 0.2092, 0.1634], ["O", "9b", 0.1017, 0.2537, 0.7672], ["O", "9b", 0.0675, 0.203, 0.0539], ["O", "9b", 0.0488, 0.8076, 0.5455], ["O", "9b", 0.1828, 0.7504, 0.3155], ["O", "9b", 0.1717, 0.7125, 0.9263], ["O", "9b", 0.1789, 0.7174, 0.6255], ["O", "9b", 0.1458, 0.4864, 0.1062]], "relaxed_in": "r²SCAN+U (U = 3 eV on W)", "starting_structure": "a calculated one from the Materials Project"}, "ground_state": {"method": "r²SCAN+U", "program": "dft", "energy_above_hull_meV_per_atom": 45, "magnetic_order": "ferromagnetic", "kind_of_order_is_decided_in_this_method": false}, "notes_on_the_results": {"notes": ["The gap of these bands, 0.49 eV, is well under HSE06's, 1.14, so their edges may be other states than the real ones, or have other shapes.", "The remaining notes are on the crystal's structure and ground state.", "The crystal's relaxation moved far from the starting structure.", "Started from a learned potential's guess instead, DFT relaxes the crystal into another form, with space group P1 and 13.77 Å³ per atom, which is 23 meV per atom lower, and which the energy above the hull doesn't count.", "The magnetic order is undecided, since the lowest states are too close to rank with confidence. The spins lie 8.5 Å or more apart and hardly couple, so they would be paramagnetic at all but the lowest temperatures.", "The gap depends on the order: in r²SCAN+U and on the same k-points, another state, with opposed spins and no net moment, has a gap that is 0.07 eV wider.", "Where a spin is spread over several atoms, as here, the gap in r²SCAN+U was mostly from a tenth to nearly all of HSE06's in our tests."], "on_the_method": {"known_error": "We have no test on magnets or on bands as narrow as its holes', whose masses depend strongly on the functional and the U, and whose real carriers often hop as small polarons."}}, "run_times": {"this_property": ["r²SCAN+U single point with band energies, 4 runs (34 atoms, 108 k-points, spin-polarised): from 40 s (bands at 23 k-points) to 4.8 min (bands at 320 k-points) on 16 vCPUs (AMD EPYC), summing to 13 min.", "BoltzTraP2, band interpolation and Boltzmann transport (34 atoms, 2 bands, 167 irreducible k-points): 2 s on 4 vCPUs (AMD EPYC).", "Together these used 3.4 vCPU-hours."]}}